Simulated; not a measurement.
{"title": "Nb dissolved in Mo₂C", "series": ["Guests in Mo₂C, between the sites", "Guests in Mo₂C, on the Mo site", "Nb in conducting carbides, between the sites", "Nb in conducting carbides, on a metal's site"], "method": "Plane-wave PAW DFT in our DFT code, in a neutral periodic cell of the ideal crystal, of fixed size, at 0 K, with no zero-point energy or spin–orbit coupling. The learned potential PET-OMat-S 1.0 proposed starting structures, and gives none of the values. r²SCAN relaxed them with quicker settings: a 2×2×2 k-mesh, a smearing of 0.2 eV, coarser grids, larger cores for a host's late metals, and plane waves that fade out around 390 eV. r²SCAN's energies are single points at those structures, on a 6×6×5 mesh (interpolated from a coarser one) with that cutoff at 450 eV and a search for lower electronic and magnetic states, and are extrapolated from a smearing of 0.1 eV to none. PBEsol, RPBE and optB86b-vdW gave single points on the coarse mesh, with spin only where r²SCAN has moments and with those structures stretched to each one's own lattice, and take r²SCAN's correction for the mesh.", "definitions": "A solution energy is that of putting one guest atom in the crystal, and is positive where that costs energy. The guest comes from body-centred cubic Nb. A removed host atom goes to a reservoir at either of two limits. Each is where the host meets that pure element (body-centred cubic Mo; diamond) or, if that comes first, where the other element's vacancies cost nothing. Each method has its own limits, which are named as in r²SCAN. These are outer bounds, which ignore antisites, the host's other compounds and any that the guest would form. A relaxation volume is by how much the defect would swell the crystal at a fixed shape (which the bulk modulus also assumes), from the cell's pressure. The strain energy is roughly what that swelling would take off the solution energy, and hasn't been taken off. A route's highest saddle includes the making of any vacancy, and so is its activation energy in equilibrium, along its easiest direction. Routes and sites that aren't listed aren't compared, and may be lower.", "known_errors": "These solution energies haven't been checked against measurements. Interstitials' barriers in compounds haven't been checked against measurements. In compounds, activation energies were on average 51% off the measured ones, and 9 of 10 were too high. That misses our mark for the values. In tests, a final mesh 1.6 times as dense moved 9 solution energies by 0.03 eV on average (0.9% of their size, and 0.06 eV at most). Cells of twice the size moved 15 solution energies by 0.05 eV on average (1.4% of their size, and 0.19 eV at most). VASP in our DFT code's place moved 9 solution energies by 0.01 eV on average (0.3% of their size, and 0.03 eV at most).", "host": {"name": "Mo₂C", "structure": "anti-α-PbO₂ type", "space_group": "Pbcn (60)", "r²SCAN lattice constants, Å": [4.725, 6.052, 5.209], "r²SCAN bulk modulus, GPa": 308, "supercell": "144 sites, at least 12.05 Å from their images", "formation energy, eV per atom": {"r²SCAN": -0.17, "PBEsol": -0.2, "RPBE": -0.18, "optB86b-vdW": -0.19}, "r²SCAN mean Bader charges, e": {"Mo": 0.8, "C": -1.61}, "r²SCAN chemical potentials, in eV from the pure elements'": {"Mo-rich": {"Mo": 0.0, "C": -0.51}, "C-rich": {"Mo": -0.25, "C": 0.0}}}, "sites": {"on the Mo site": {"solution energy, eV": {"against pure Mo": {"r²SCAN": -0.8, "PBEsol": -0.67, "RPBE": -0.69, "optB86b-vdW": -0.69}, "Mo-rich": {"r²SCAN": -0.8, "PBEsol": -0.67, "RPBE": -0.69, "optB86b-vdW": -0.69}, "C-rich": {"r²SCAN": -1.05, "PBEsol": -0.98, "RPBE": -0.97, "optB86b-vdW": -0.97}}, "agreement": "r²SCAN, PBEsol, RPBE and optB86b-vdW put its value against pure Mo from -0.80 to -0.67 eV, a spread of 16% of r²SCAN's value.", "in r²SCAN": {"guest's nearest atoms' distances, Å": {"C": [2.14, 2.15, 2.17]}, "guest's Bader charge, e": 1.29, "guest's Bader volume, Å³": 12.9, "guest's moment, μB": 0.0, "relaxation volume, Å³": 2.1, "those distances in the perfect crystal, Å": {"C": [2.1, 2.1, 2.13]}, "guest's distance from the site, Å": 0.03, "largest move of a host atom, Å": 0.05, "strain energy of the fixed cell, eV": 0.0, "atoms around the guest (x y z from it, Å)": "C -1.25 -0.01 1.74; C -1.24 1.50 -0.90; C 1.16 -1.58 -0.92; Mo 2.30 1.48 0.82; Mo 2.31 -0.02 -1.79; Mo 2.35 -1.57 0.81; Mo -2.43 1.48 0.83; Mo -2.40 -1.55 0.83; Mo -0.03 1.48 2.61; Mo -0.04 1.48 -2.63; Mo -2.44 0.01 -1.79; Mo -0.07 3.04 0.00; Mo -0.08 -1.56 2.61; Mo -0.05 -3.05 -0.01; Mo -0.06 -1.56 -2.62"}}, "added, as an interstitial": {"solution energy, eV": {"r²SCAN": 5.01, "PBEsol": 5.12, "RPBE": 5.03, "optB86b-vdW": 4.91}, "agreement": "r²SCAN, PBEsol, RPBE and optB86b-vdW put it from 4.91 to 5.12 eV, a spread of 4% of r²SCAN's value.", "in r²SCAN": {"form": "The guest is on a site of Mo, 0.06 Å from its centre. Empty or shared site: Mo (3.0 Å from the guest). An atom of Mo (3.2 Å from the guest) lies off the sites, 2.23 Å from an atom of C. An atom of Mo (3.2 Å from the guest) lies off the sites, 2.25 Å from an atom of C.", "guest's nearest atoms' distances, Å": {"C": [2.12, 2.14, 2.15]}, "guest's Bader charge, e": 1.35, "guest's Bader volume, Å³": 13.0, "guest's moment, μB": 0.0, "relaxation volume, Å³": 18.6, "atoms around the guest (x y z from it, Å)": "C -1.08 -1.58 -0.91; C 1.28 1.48 -0.87; C 1.26 -0.02 1.75; Mo -2.33 1.51 0.91; Mo -2.34 -1.56 0.93; Mo -2.65 -0.13 -1.32; Mo 2.46 1.46 0.86; Mo 2.43 -1.56 0.84; Mo 0.05 1.47 2.64; Mo 0.10 3.02 0.01; Mo 2.49 -0.01 -1.77; Mo 0.09 -1.57 2.64; Mo 0.19 1.66 -2.65; Mo 0.10 -3.14 0.08; Mo 0.60 -2.07 -2.30; Mo -1.04 -0.55 -3.01", "strain energy of the fixed cell, eV": 0.19}}}, "compared": {"Mo-rich": {"lowest of these sites": {"r²SCAN": "Mo site", "PBEsol": "Mo site", "RPBE": "Mo site", "optB86b-vdW": "Mo site"}, "each route's highest saddle over the guest on its lowest site, eV": {"as an interstitial": {"r²SCAN": 7.31, "PBEsol": 7.22, "RPBE": 7.14, "optB86b-vdW": 7.02}, "by Mo vacancies": {"r²SCAN": 5.05, "PBEsol": 5.64, "RPBE": 5.01, "optB86b-vdW": 5.33}}, "lowest of these routes": {"r²SCAN": "by Mo vacancies", "PBEsol": "by Mo vacancies", "RPBE": "by Mo vacancies", "optB86b-vdW": "by Mo vacancies"}}, "C-rich": {"lowest of these sites": {"r²SCAN": "Mo site", "PBEsol": "Mo site", "RPBE": "Mo site", "optB86b-vdW": "Mo site"}, "each route's highest saddle over the guest on its lowest site, eV": {"as an interstitial": {"r²SCAN": 7.56, "PBEsol": 7.52, "RPBE": 7.42, "optB86b-vdW": 7.3}, "by Mo vacancies": {"r²SCAN": 4.8, "PBEsol": 5.34, "RPBE": 4.74, "optB86b-vdW": 5.05}}, "lowest of these routes": {"r²SCAN": "by Mo vacancies", "PBEsol": "by Mo vacancies", "RPBE": "by Mo vacancies", "optB86b-vdW": "by Mo vacancies"}}}, "run_times": ["r²SCAN relaxation of the perfect supercell, in our DFT code (144 atoms): 133 s on 16 vCPUs (AMD EPYC).", "r²SCAN single points at the full cutoff, on the fine mesh with a search for lower electronic states, and on the coarse mesh, in our DFT code (144 atoms): 696 s on 32 vCPUs (AMD EPYC).", "single points in PBEsol, RPBE, optB86b-vdW, in our DFT code (144 atoms): 395 s on 8 vCPUs (AMD EPYC).", "relaxations of a reference crystal or molecule in each functional, in our DFT code, 8 runs (1 to 12 atoms): 4 to 66 s each on 8 vCPUs (AMD EPYC, Intel Xeon).", "a search for single sites' forms with the learned potential PET-OMat-S 1.0, which only proposes structures (144 atoms): 60 s on 4 vCPUs (AMD EPYC).", "r²SCAN relaxations of one site, in our DFT code (144 atoms): 496 s on 8 vCPUs (AMD EPYC 9755).", "r²SCAN single points at the full cutoff, on the fine mesh with a search for lower electronic states, and on the coarse mesh, in our DFT code, 7 runs (144 to 145 atoms): 41 to 66 s each on one H100.", "single points in PBEsol, RPBE, optB86b-vdW, in our DFT code, 2 runs (144 to 145 atoms): 11 to 46 s each on one H100.", "a search for forms and paths with the learned potential PET-OMat-S 1.0, which only proposes structures, 2 runs (145 atoms): 1,699 to 1,719 s each on 8 vCPUs (AMD EPYC).", "a stretch of the search for the lowest path, which is many r²SCAN relaxations and elastic bands, in our DFT code (145 atoms): 519 s on one H100."]}